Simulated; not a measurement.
{"formula": "Ba6GaI5", "space_group": "C2/m", "property": "orbital make-up of the electronic states", "method": {"name": "r²SCAN+rVV10, with Löwdin's projections of the states", "program": "our DFT code", "known_error": "In our tests on 61 crystals, our DFT code and VASP agreed within 0.05 eV on a centre and 1 point on a share nine times in ten, but another choice of orbitals often changes a share by 10 to 60% of itself, and typically moves a centre by 0.1 eV, or by 0.3 for an early metal's d and 0.7 for a metal's p."}, "notes": ["Our DFT code projects the states on free atoms' orbitals, made orthogonal by Löwdin's method, and our own script averages over energy, so counts and shares are approximate.", "A shell's centre is the mean energy of the middle 80% of its filled states, over all its element's atoms, and its marks are the means around their 10% and 90% points. Its count includes its share of the bonds, so a formally empty shell has one too.", "Energies are from the Fermi level, and states are counted down to −17 eV. A shell may have gaps between its marks, so its centre is a mean and needn't be a level. Weight in a distant band can pull a mark far out, and the centre too.", "Densities of states are of both spins, and are converged to about 5%, except beside narrow peaks and in dips. Those at the Fermi level are averaged over about 0.1 eV, so beside a steep edge they take in its tail.", "The rest of the states lies in shells that aren't named, such as most elements' outer s, or in no orbital, as between the atoms. Most metals' empty p shells aren't projected on, so their neighbours' counts and shares take in part of that weight.", "The empty d shell of Ba is projected on for the shares, and not for the counts.", "The d shell of Ba is wide enough to take in part of the neighbours' states, so its weight at the Fermi level can be too high.", "These states are calculated without spin–orbit coupling, which would split Ba 5p and I 5p."], "structure": {"cell": {"a": 8.673, "b": 14.761, "c": 8.478, "beta": 109.1}, "sites": [["Ba", "4i", 0.2258, 0, 0.7567], ["Ba", "8j", 0.2311, 0.1554, 0.2316], ["Ga", "2a", 0, 0, 0], ["I", "2d", 0, 0.5, 0.5], ["I", "4g", 0, 0.3369, 0], ["I", "4h", 0, 0.1793, 0.5]], "relaxed_in": "r²SCAN+rVV10", "starting_structure": "a calculated one from the Alexandria database"}, "values": {"filled_shells": {"Ba 5p": {"electrons_per_atom": 6.0, "centre_eV": -14.92, "lower_mark_eV": -15.4, "upper_mark_eV": -14.5}, "Ga 4s": {"electrons_per_atom": 1.6, "centre_eV": -5.16, "lower_mark_eV": -6.1, "upper_mark_eV": -5.0}, "Ga 4p": {"electrons_per_atom": 3.9, "centre_eV": -0.65, "lower_mark_eV": -2.8, "upper_mark_eV": -0.5}, "I 5p": {"electrons_per_atom": 5.7, "centre_eV": -5.5, "lower_mark_eV": -6.0, "upper_mark_eV": -5.1}}, "states_at_the_fermi_level_per_eV_per_atom": 0.42, "mean_states_per_eV_per_atom_in_ranges_from_the_fermi_level": {"−1.5 to 0 eV": 0.44, "−0.3 to 0 eV": 0.36, "0 to 0.3 eV": 0.55, "0 to 1.5 eV": 0.8}, "shares_at_the_fermi_level_percent": {"Ba 5d": 81, "Ga 4p": 6, "I 5p": 3, "the rest": 9}, "states_at_the_fermi_level_per_eV_per_atom_of_its_element": {"Ba 5d": 0.68, "Ga 4s": 0.001, "Ga 4p": 0.32, "I 5p": 0.035}}, "ground_state": {"method": "r²SCAN+rVV10", "program": "our DFT code", "energy_above_hull_meV_per_atom": 0, "magnetic_order": "none"}, "notes_on_the_results": {"notes": ["Within 1.5 eV of the Fermi level the density of states, per eV and atom and averaged over about 0.1 eV, is highest (1.65) at −0.65 eV. It stays above half of that from −0.83 to −0.48 eV. Unaveraged, it is under 0.002, as in a gap or a very light band, from about −4.89 to −0.89 eV."]}, "run_times": {"this_property": ["Our DFT code, r²SCAN+rVV10 single point with density of states, 2 runs (12 atoms, 5×5×5 k-mesh, 648-point k-mesh for the density of states): 45 to 97 s each on 16 vCPUs.", "Of these, the runs added for the analysis of the shells (methods run: r²SCAN+rVV10) used 12 vCPU-minutes.", "Of these, the runs added for the analysis of the Fermi level (methods run: r²SCAN+rVV10) used 26 vCPU-minutes.", "A calculation may also rest on runs that weren't added for it."]}}